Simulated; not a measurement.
{"formula": "TiC0.5N0.5", "space_group": "Fm-3m", "property": "random alloy", "of": {"alloy": "TiC1-xNx", "x": 0.5}, "method": {"name": "r²SCAN on a special quasirandom cell of 60 atoms, at 0 K and without the entropy of mixing", "program": "The DFT code, and icet 4.0 for the arrangement", "known_error": "We have no test on such alloys, and in our tests on six alloys of two metals, the mixing energy missed the measured or fitted one by 17 meV per atom on average, and by 48 in Cu–Au."}, "notes": ["Neither end member was found to have moments, and the cell was calculated without spin.", "The distances are means over each shared site's 6 nearest atoms.", "The formation energy is relative to ω-Ti (lower in r²SCAN than its usual form), graphite and N₂ molecules."], "caution": "Some of these results are doubtful; see the notes after them.", "structure": {"cell": {"a": 4.279}, "sites": [["Ti", "4a", 0, 0, 0], [{"C": 0.5, "N": 0.5}, "4b", 0.5, 0.5, 0.5]], "relaxed_in": "r²SCAN", "starting_structure": "one between the relaxed TiC and TiN, both begun in the structure of TiC, which is a measured one from the Crystallography Open Database"}, "values": {"mixing_energy_meV_per_atom": -36.2, "interaction_parameter_eV_per_shared_site": -0.29, "formation_energy_eV_per_atom": -1.498, "density_g_per_cm3": 5.16, "volume_Å3_per_atom": 9.79, "volume_above_vegards_law_percent": -0.1, "mean_nearest_neighbour_distances_Å": {"Ti–C": 2.13, "Ti–N": 2.15}}, "ground_state": {"method": "r²SCAN", "program": "dft", "energy_above_hull_meV_per_atom": 2}, "notes_on_the_results": {"notes": ["Among measured and predicted phases the hull is of Ti3CN2 (Immm) and Ti3C2N (Immm), and lies 38 meV per atom below the end members in this structure, from which the mixing energy is taken.", "The mixing energy takes the end members on the cell's own k-points, and would be −36.5 meV per atom with them on their usual meshes. In our tests on small cells of metals, the k-points left errors of up to 4 meV per atom in the mixing energy.", "The structure is the supercell's average, in TiC's symmetry, and the atoms lie up to 0.04 Å from its sites. A learned potential took the relaxation's first steps, and DFT finished it.", "Another structure of this formula, one from the Materials Project in space group R-3m, lies 1 meV per atom below the crystal, which counts as a tie, and has nearly the same volume."]}, "run_times": {"this_property": ["r²SCAN single point, 10 runs (2 atoms): from 1 s (14×14×14 k-mesh, light settings) to 14 s (5,400 k-points) on 4 vCPUs, summing to 52 s.", "r²SCAN single point (60 atoms, 180 k-points): 4.1 min on 16 vCPUs (AMD EPYC).", "r²SCAN relaxation, 4 runs (2 atoms): from 4 s (16×16×16 k-mesh, 4 steps) to 8 s (17×17×17 k-mesh, 4 steps) on 4 vCPUs, summing to 24 s.", "r²SCAN relaxation (60 atoms, 80 k-points, 5 steps): 13 min on 16 vCPUs (Intel Xeon).", "r²SCAN single point with band energies, 2 runs (2 atoms, 13×13×13 k-mesh): 2 s (bands at 298 k-points) and 2 s (bands at 332 k-points) on 4 vCPUs (Intel Xeon).", "The learned potential PET-MAD, first guess at the structure, which DFT may not use (2 atoms): 9 s on 4 vCPUs (Intel Xeon).", "The learned potential PET-MAD, relaxations of the shaken end members, with the choice of their supercell (60 atoms): 44 s on 4 vCPUs (AMD EPYC).", "icet and the learned potential PET-MAD, search for a special quasirandom structure, and its relaxation to start DFT from (60 atoms): 27 s on 4 vCPUs (AMD EPYC).", "Together these used 4.8 vCPU-hours.", "Its runs, timed or not, include those on its pure end members."]}}